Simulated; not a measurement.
{"formula": "Sr2ZnMoO6", "space_group": "P2_1/c", "property": "effective masses", "method": {"name": "r²SCAN without spin–orbit coupling or phonons, as the bare bands' conductivity masses, averaged over each edge's carriers at 300 K", "program": "The DFT code and BoltzTraP2 26.3.1", "known_error": "In our tests against HSE06 with spin–orbit coupling, r²SCAN's mean masses were 8% off for the electrons of 12 semiconductors and 13% off for the holes of nine, which were mostly too light."}, "notes": ["A carrier's mass is the harmonic mean over directions.", "The distance to the next band is the least at one k-point, among the states within 0.1 eV of the edge.", "Coordinates of k are in the reciprocal axes of the conventional cell.", "The remaining notes are on the crystal's structure and ground state.", "The gap in r²SCAN is typically 20 to 30% too narrow, by our tests."], "structure": {"cell": {"a": 5.616, "b": 5.594, "c": 9.694, "beta": 125.34}, "sites": [["Sr", "4e", 0.2524, 0.0174, 0.7495], ["Zn", "2a", 0, 0, 0], ["Mo", "2d", 0.5, 0, 0.5], ["O", "4e", 0.2082, 0.0061, 0.2608], ["O", "4e", 0.2661, 0.7172, 0.027], ["O", "4e", 0.3119, 0.2371, 0.0274]], "relaxed_in": "r²SCAN", "starting_structure": "a calculated one from the Alexandria database"}, "values": {"electron_mass_mₑ": 2.2, "electron_masses_by_direction_mₑ": {"along b": 1.9, "at 4° from a": 2.1, "at 4° from the normal to the ab plane": 2.5}, "electron_density_of_states_mass_mₑ": 3.6, "effective_density_of_conduction_states_at_300_K_per_cm3": 1.7e+20, "conduction_bottom_at": "Γ", "distance_to_the_next_conduction_band_eV": 0.0, "hole_mass_mₑ": 1.1, "hole_masses_by_direction_mₑ": {"along b": 0.98, "at 2° from a": 1.1, "at 2° from the normal to the ab plane": 1.3}, "hole_density_of_states_mass_mₑ": 4.0, "effective_density_of_valence_states_at_300_K_per_cm3": 2e+20, "valence_top_at": "zone-boundary point k = (0.5, 0, 0)", "distance_to_the_next_valence_band_eV": 0.0}, "ground_state": {"method": "r²SCAN", "program": "dft", "energy_above_hull_meV_per_atom": 2, "magnetic_order": "none"}, "run_times": {"this_property": ["r²SCAN single point with band energies, 6 runs (20 atoms, 36 k-points): from 11 s (bands at 67 k-points) to 29 s (bands at 320 k-points) on 16 vCPUs (AMD EPYC), summing to 1.9 min.", "BoltzTraP2, band interpolation and Boltzmann transport (20 atoms, 11 bands, 746 irreducible k-points): 52 s on 4 vCPUs (AMD EPYC).", "Together these used 33 vCPU-minutes."]}}